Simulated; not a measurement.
{"formula": "CaMg2Bi2", "space_group": "P-3m1", "property": "relaxed structure and ground state", "method": {"name": "LAK", "program": "VASP 6.6.1", "in_general": "The crystal is relaxed with density functional theory in VASP, a plane-wave PAW code, using LAK, a meta-GGA functional, with spin. DFT starts from a learned potential's guess (PET-MAD or PET-OMat) where that lies near the starting structure, and from the starting structure too where the guess goes far. A few collinear magnetic orders are tried wherever a moment survives, and the relaxation keeps the starting symmetry unless such an order lowers it. All this is at 0 K, for perfectly ordered crystals, without zero-point energy, spin–orbit coupling, a Hubbard U or long-range dispersion forces. VASP gives the energies, forces and stresses, and our own optimiser moves the atoms and the cell, with the stress corrected for the finite cutoff.", "caveats": ["Spin–orbit coupling, which is left out, may narrow or close this gap. In our tests on 266 insulators with bismuth, pooled over methods from PBE and r²SCAN to hybrids and G₀W₀, it took 0.45 eV off the gap in the median, and up to 1.7."]}, "values": {"volume_Å3_per_atom": 31.23, "density_g_per_cm3": 5.39, "formation_energy_eV_per_atom": -0.509, "band_gap_eV": 0.71, "least_direct_gap_eV": 0.71, "magnetic_order": "none"}, "structure": {"cell": {"a": 4.809, "c": 7.796}, "sites": [["Ca", "1a", 0, 0, 0], ["Mg", "2d", "1/3", "2/3", 0.375], ["Bi", "2d", "1/3", "2/3", 0.7595]], "relaxed_in": "LAK", "starting_structure": "a measured one from the Crystallography Open Database", "before_relaxation": {"space_group": "P-3m1", "cell": {"a": 4.724, "c": 7.651}, "sites": [["Ca", "1a", 0, 0, 0], ["Mg", "2d", "1/3", "2/3", 0.3699], ["Bi", "2d", "1/3", "2/3", 0.7587]]}}, "measured": ["Measured at 173 K: a = 4.724 Å and c = 7.651 Å (May et al., Inorganic Chemistry, 2011; COD 4326718). The relaxed volume is 5.6% larger. In the measured cell, the relaxed fractional coordinates put every atom within 0.04 Å of its measured place."], "notes_on_the_results": {"notes": ["Relaxed CaMg₂Bi₂: space group P-3m1, 5 atoms in the primitive cell, 31.23 Å³ per atom, 5.39 g/cm³", "Neighbours: Ca has 6 Bi at 3.35 Å [octahedron]. Mg has 4 Bi (3 at 2.97 and 1 at 3.00 Å) and 3 Mg at 3.39 Å. Bi has 4 Mg (3 at 2.97 and 1 at 3.00 Å) and 3 Ca at 3.35 Å.", "Formation energy: −0.509 eV per atom, from fcc Ca (space group Fm-3m), hcp Mg (space group P6_3/mmc) and rhombohedral Bi (space group R-3m).", "Magnetism: no moments survive from a start with parallel spins.", "Band gap (LAK): 0.71 eV, direct, at Γ. Spin–orbit coupling, which is left out, may narrow or close this gap. In our tests on 266 insulators with bismuth, pooled over methods from PBE and r²SCAN to hybrids and G₀W₀, it took 0.45 eV off the gap in the median, and up to 1.7."]}, "run_times": {"this_calculation": ["VASP, LAK single point, 2 runs (5 atoms): 65 s (36 k-points, spin-polarised, light settings) and 1.8 min (144 k-points) on 4 vCPUs (AMD EPYC).", "The learned potential PET-OMat, finite-difference Hessian to precondition DFT's relaxation (5 atoms): 11 s on 4 vCPUs (AMD EPYC).", "VASP, LAK relaxation (5 atoms, 75 k-points, 3 steps): 2.8 min on 4 vCPUs (AMD EPYC).", "VASP, LAK single point with band energies (5 atoms, 144 k-points, bands at 129 k-points): 7.0 min on 4 vCPUs (AMD EPYC).", "Together these used 51 vCPU-minutes."]}}